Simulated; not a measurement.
{"material": "amorphous ZrO₂", "defect": "Tl in place of Zr", "method": "These results are calculated by density functional theory, in the hybrid HSE06 unless a key names another functional. The film is modelled by 6 periodic cells, with no surface, which were chosen from 12 for a low energy and a wide gap. First the learned potential PET-MAD-S 1.6 quenched them from the melt at about 70 K/ps, with springs to keep hot anions from pairing. r²SCAN then aged each by keeping whichever of over 100 local disturbances lowered it, and r²SCAN+rVV10 relaxed it to zero stress. Plain r²SCAN then relaxed its atoms once more. Each site is a random Zr atom of a cell. The film only relaxes about the defect, and isn't melted or annealed with it, so an impurity that was there during growth may be bonded otherwise. Our plane-wave PAW DFT code relaxed each charge at fixed volume and spin, first in r²SCAN (500 eV) from distorted starts and from the neighbouring charges' structures, and then in HSE06 (450 eV) from the best of those, at Γ. Spin–orbit coupling and zero-point motion are left out. Charged cells have Kumagai and Oba's correction, and vertical levels that of Gake et al., both in our own code, with the film's dielectric constants from perturbation theory in r²SCAN, at Γ in one to three of its cells.", "known_error": "In our tests, mostly on vacancies, H and main-group guests in oxides and nitrides, a site's thermodynamic level in HSE06 moved by 0.05 eV in VASP at the same structures (root mean square), by 0.2 in a cell four times as large, and by 0.2 with 60% more starts, which moved a mean of six sites by 0.1. Most hardly moved, and a few by 1 eV or more. Those starts moved HSE06's vertical levels by 0.4 eV, and formation energies in both HSE06 and r²SCAN by 0.2, apart from two sites in Si₃N₄. Where we compared them, HSE06's gaps of such cells lay from about 1.5 eV under measured ones (SiO₂ and AlN) to about 1 over (Nb₂O₅), so whether a level near an edge is in a real film's gap isn't settled.", "check_against_measurements": "In HSE06, eleven vertical levels in amorphous oxides were 0.9 eV from measured absorption, photoemission and detrapping energies (root mean square), which misses our bar of 0.6, though an absorption also has the attraction that these leave out. The error in a change was 1.2 eV, against 2.1 for predicting none. HSE06's thermodynamic levels in two silicate glasses failed against redox potentials in melts: under 80% of pairs were in order, and changes were worse than predicting none. A melt compensates each charge and these cells don't, and the errors follow the defect's charge, by about 1 eV for each unit.", "definitions": "A level is the Fermi level at which two relaxed charges are equal in energy, whatever barrier lies between them. A vertical level keeps the atoms of its first charge, and has no attraction between electron and hole. Each method's edges are its own highest filled and lowest empty levels of the same cell with nothing added. They can be tail states, and they and the film's own traps can lie on the miscoordinated atoms that a fast quench leaves. U is the level at which a charge gains an electron less that at which it loses one. It is given only at sites where every carrier is on or beside the defect, and the spin on the Tl changes in both steps with no bond between anions made or broken, so its mean needn't be the difference of the mean levels. A carrier counts as spread if under about half of it lies in a sphere of 15 atoms' volume. So small a cell can't hold a shallow, hydrogen-like state. A state with no unpaired electron is spin-restricted. Each method has its own state of each charge, which is the lowest that it found, except that one with a spread carrier has to be 0.7 eV lower to count, and one with a carrier trapped elsewhere 0.5 eV. Charges that weren't tried can be lower, as the film itself can trap further carriers. A bond is any contact within 0.45 Å of the covalent radii's sum that no third atom bridges at over 80°. Formation energies have the Fermi level at the method's own valence edge, and exchange atoms with hcp Tl and ω-Zr. They leave out what the glass itself gained, where undoing the defect shows a gain. If the Tl held all the change, its formal valence would be the charge plus 4. An atom's spin or share is that in its Voronoi cell.", "charges_tried": ["0", "−1", "−2", "−3"], "site": "3 of 6", "place_angstrom": [2.62, 10.86, 4.73], "bonds_of_the_Zr_that_was_there_in_r2scan": "O at 1.88, O at 2.11, O at 2.14, O at 2.19, O at 2.24, O at 2.29, O at 2.49 Å", "the_host_cells_atoms_by_number_of_bonds_in_r2scan": {"O": {"2": 2, "3": 44, "4": 26}, "Zr": {"5": 1, "6": 14, "7": 17, "8": 4}}, "structure_before_relaxing_made_from_the_r2scan_host": {"lattice_angstrom": [[10.934, -0.122, 0.162], [-0.114, 11.28, 0.072], [0.161, 0.07, 10.862]], "positions_angstrom": {"O1": [3.13, 9.31, 3.2], "O2": [2.6, 5.38, 9.8], "O3": [5.47, 4.79, 5.38], "O4": [10.8, 6.61, 10.31], "O5": [4.55, 7.03, 3.26], "O6": [2.62, 10.76, 8.12], "O7": [4.6, 0.75, 9.43], "O8": [3.43, 4.46, 2.07], "O9": [6.38, 7.21, 7.99], "O10": [10.29, 1.44, 11.53], "O11": [7.09, 6.42, 3.68], "O12": [6.81, 1.28, 4.74], "O13": [9.45, -0.11, 6.65], "O14": [0.7, 9.49, 3.93], "O15": [7.52, 9.7, 7.96], "O16": [8.4, 7.69, 9.93], "O17": [2.09, 2.19, 8.44], "O18": [2.09, 0.56, 2.9], "O19": [9.95, 2.79, 7.47], "O20": [8.09, 10.7, 4.19], "O21": [4.83, 9.09, 8.9], "O22": [7.8, 10.85, 10.19], "O23": [1.36, 7.56, 6.01], "O24": [4.35, 2.72, 0.36], "O25": [3.5, 4.63, 7.32], "O26": [9.49, 7.07, 3.08], "O27": [10.01, 9.75, 10.71], "O28": [7.24, 2.45, 10.12], "O29": [2.85, 8.97, 0.73], "O30": [9.56, 6.37, 6.43], "O31": [8.59, 5.69, 1.14], "O32": [11.3, 3.45, 9.98], "O33": [6.01, 9.33, 2.89], "O34": [0.92, 5.54, 1.14], "O35": [10.4, 11.09, 2.65], "O36": [4.42, 11.37, 4.52], "O37": [10.81, 5.21, 4.39], "O38": [1.76, 3.09, 3.58], "O39": [4.76, 0.81, 1.92], "O40": [8.69, 3.93, 5.16], "O41": [4.44, 7.04, 6.27], "O42": [0.84, 10.7, 6.16], "O43": [-0.87, 3.77, 2.12], "O44": [10.79, 1.36, 4.8], "O45": [3.03, 5.32, 4.55], "O46": [4.48, 3.01, 3.83], "O47": [6.97, 3.86, 3.37], "O48": [7.43, 1.69, 7.17], "O49": [7.08, 4.29, 7.31], "O50": [3.61, 6.7, 0.73], "O51": [1.58, 7.08, 3.39], "O52": [0.49, 8.33, 1.2], "O53": [8.52, -2.15, 1.88], "O54": [2.6, 1.38, 5.91], "O55": [9.32, 8.7, 5.12], "O56": [7.27, 0.68, 1.59], "O57": [3.28, 9.25, 5.98], "O58": [-0.09, 0.63, 8.6], "O59": [2.0, -0.06, 10.96], "O60": [5.85, 5.12, 1.22], "O61": [8.75, 4.98, 9.45], "O62": [4.89, 2.57, 6.55], "O63": [2.16, 8.43, 9.18], "O64": [5.61, 5.13, 9.49], "O65": [1.75, 2.48, 11.95], "O66": [5.15, 10.12, 0.27], "O67": [11.18, 5.35, 8.0], "O68": [6.61, 9.12, 5.47], "O69": [5.36, 10.92, 7.0], "O70": [6.27, 7.72, 11.27], "O71": [10.48, 8.63, 8.12], "O72": [1.26, 3.57, 6.27], "Zr73": [6.75, 3.14, 5.47], "Zr74": [9.7, 6.71, 8.46], "Zr75": [10.09, 10.6, 4.74], "Zr76": [8.11, 3.04, 8.47], "Zr77": [9.52, 7.8, 0.93], "Zr78": [0.22, 1.96, 2.57], "Zr79": [1.01, 1.56, 10.16], "Zr80": [1.61, 5.07, 3.0], "Zr81": [6.15, 0.06, 3.25], "Zr82": [8.96, -0.27, 1.03], "Zr83": [0.53, 1.47, 6.7], "Zr84": [10.26, 4.59, 0.39], "Zr85": [1.49, 9.95, 1.99], "Zr86": [1.77, 4.26, 8.33], "Zr87": [3.31, 3.48, 5.48], "Zr88": [4.24, 4.82, 10.97], "Zr89": [5.41, 5.53, 7.36], "Zr90": [6.99, 5.89, -0.26], "Zr91": [7.69, 8.39, 3.82], "Zr92": [8.64, 5.02, 3.35], "Zr93": [4.13, 0.97, 7.46], "Zr94": [3.44, 10.21, 9.93], "Zr95": [5.26, 5.06, 3.3], "Zr96": [5.36, 8.72, 6.94], "Zr97": [4.59, 8.38, 1.72], "Zr98": [3.38, 2.28, 2.22], "Zr99": [1.96, 7.23, 10.82], "Zr100": [10.34, 4.45, 6.24], "Zr101": [7.32, 11.15, 6.26], "Zr102": [10.79, 7.36, 4.73], "Zr103": [9.37, 10.25, 8.75], "Zr104": [3.12, 7.51, 4.69], "Zr105": [1.57, 9.12, 7.35], "Zr106": [6.62, 9.15, 9.83], "Zr107": [5.93, 1.19, 10.98], "Tl108": [2.62, 10.86, 4.73]}}, "gap_in_hse06_ev": 5.15, "gap_in_r2scan_ev": 3.99, "levels": [{"charges": "0/−1", "above_valence_edge_in_hse06_ev": 1.49, "below_conduction_edge_in_hse06_ev": 3.66, "above_valence_edge_in_r2scan_ev": 0.79, "notes_on_hse06": ["Here the spin changes on the atoms beside the Tl, and hardly on the Tl itself."]}, {"charges": "−1/−2", "above_valence_edge_in_hse06_ev": 3.07, "below_conduction_edge_in_hse06_ev": 2.07, "above_valence_edge_in_r2scan_ev": 1.93}, {"charges": "−2/−3", "above_valence_edge_in_hse06_ev": 2.19, "below_conduction_edge_in_hse06_ev": 2.95, "above_valence_edge_in_r2scan_ev": 1.54}, {"charges": "−1/−3", "above_valence_edge_in_hse06_ev": 2.63, "below_conduction_edge_in_hse06_ev": 2.51, "above_valence_edge_in_r2scan_ev": 1.73}], "vertical_levels": [{"from_charge": "0", "to_charge": "−1", "above_valence_edge_in_hse06_ev": 2.94, "below_conduction_edge_in_hse06_ev": 2.21}, {"from_charge": "−1", "to_charge": "0", "above_valence_edge_in_hse06_ev": 0.32, "below_conduction_edge_in_hse06_ev": 4.82}, {"from_charge": "−1", "to_charge": "−2", "above_valence_edge_in_hse06_ev": 5.19, "below_conduction_edge_in_hse06_ev": -0.04, "notes_on_hse06": ["Here it lies within the conduction band."]}, {"from_charge": "−2", "to_charge": "−1", "above_valence_edge_in_hse06_ev": 1.42, "below_conduction_edge_in_hse06_ev": 3.73}, {"from_charge": "−2", "to_charge": "−3", "above_valence_edge_in_hse06_ev": 3.38, "below_conduction_edge_in_hse06_ev": 1.77}, {"from_charge": "−3", "to_charge": "−2", "above_valence_edge_in_hse06_ev": 1.29, "below_conduction_edge_in_hse06_ev": 3.85}], "u_by_charge_in_hse06_ev": {"−2": -0.88}, "states_in_hse06": [{"charge": "0", "unpaired_electrons": 1, "carriers": "on or beside the defect", "lowest_of_the_charges_tried_at_fermi_levels": "below 1.49 eV", "formation_energy_in_r2scan_ev": 10.03, "bonds_of_the_added_Tl": "O at 2.12, O at 2.20, O at 2.22, O at 2.25, O at 2.30, O at 2.41 Å", "atoms_with_most_spin": [{"atom": "O36", "spin": 0.84, "from_the_added_atom_angstrom": 2.1, "bonds": "Zr at 2.08, Tl at 2.12 Å"}], "other_minima": [{"uncorrected_energy_over_this_in_hse06_ev": 0.29, "unpaired_electrons": 1}], "unpaired_electrons_tried_in_either_method": [1], "starts": {"HSE06": 4, "r²SCAN": 11}, "largest_force_ev_per_angstrom": 0.024, "relaxed_positions_of_atoms_that_moved_over_0.15_angstrom": {"O12": [6.63, 1.25, 4.72], "O36": [4.65, 10.92, 4.49], "Zr81": [6.34, 0.05, 3.13]}}, {"charge": "−1", "unpaired_electrons": 0, "lowest_of_the_charges_tried_at_fermi_levels": "above 1.49 eV and below 2.63 eV", "formation_energy_in_r2scan_ev": 10.82, "correction_included_in_hse06_ev": 0.07, "bonds_of_the_added_Tl": "O at 2.02, O at 2.25, O at 2.25, O at 2.29, O at 2.32, O at 2.42 Å", "other_minima": [{"uncorrected_energy_over_this_in_hse06_ev": 0.36, "unpaired_electrons": 0}], "unpaired_electrons_tried_in_either_method": [0], "starts": {"HSE06": 3, "r²SCAN": 11}, "largest_force_ev_per_angstrom": 0.014, "relaxed_positions_of_atoms_that_moved_over_0.15_angstrom": {"O14": [0.57, 9.41, 3.81], "O36": [4.58, 11.31, 4.53], "O54": [2.58, 1.49, 6.04], "O57": [3.34, 9.13, 6.08]}}, {"charge": "−2", "unpaired_electrons": 1, "carriers": "on or beside the defect", "formation_energy_in_r2scan_ev": 12.75, "correction_included_in_hse06_ev": 0.17, "bonds_of_the_added_Tl": "O at 2.25, O at 2.35, O at 2.40, O at 2.45, Zr at 3.35 Å", "atoms_with_most_spin": [{"atom": "Tl108", "spin": 0.39}, {"atom": "O54", "spin": 0.13, "from_the_added_atom_angstrom": 2.3, "bonds": "Zr at 2.17, Zr at 2.19, Zr at 2.23, Tl at 2.35 Å"}, {"atom": "O57", "spin": 0.1, "from_the_added_atom_angstrom": 2.3, "bonds": "Zr at 2.17, Zr at 2.19, Zr at 2.25, Tl at 2.25 Å"}], "other_minima": [{"uncorrected_energy_over_this_in_hse06_ev": 0.23, "unpaired_electrons": 1}], "unpaired_electrons_tried_in_either_method": [1], "starts": {"HSE06": 2, "r²SCAN": 18}, "largest_force_ev_per_angstrom": 0.042, "relaxed_positions_of_atoms_that_moved_over_0.15_angstrom": {"O9": [6.38, 7.15, 8.57], "O11": [7.05, 6.25, 3.46], "O12": [6.33, 1.21, 4.72], "O14": [0.51, 9.32, 3.84], "O15": [7.41, 9.7, 7.8], "O17": [2.36, 2.34, 8.71], "O20": [8.19, 11.07, 4.28], "O22": [7.87, 10.72, 10.11], "O24": [4.45, 2.66, 0.51], "O26": [9.5, 6.87, 3.08], "O27": [10.13, 9.82, 10.59], "O28": [7.2, 2.28, 9.99], "O33": [6.11, 9.17, 2.82], "O36": [6.22, 9.74, 5.17], "O39": [4.88, 0.76, 2.16], "O41": [4.22, 7.13, 6.54], "O48": [7.39, 1.85, 6.98], "O53": [8.69, -2.12, 1.88], "O54": [2.55, 1.51, 6.1], "O55": [9.15, 8.7, 5.04], "O56": [7.36, 0.55, 1.53], "O61": [8.67, 5.02, 9.31], "O64": [5.54, 4.96, 9.43], "O68": [6.63, 7.38, 5.95], "O69": [5.23, 11.1, 7.01], "Zr73": [6.6, 3.14, 5.41], "Zr81": [6.46, -0.12, 3.21], "Zr82": [9.11, -0.37, 0.94], "Zr83": [0.41, 1.45, 6.6], "Zr89": [5.45, 5.68, 7.33], "Zr90": [6.9, 5.95, -0.45], "Zr91": [7.33, 8.09, 4.27], "Zr92": [8.62, 4.89, 3.27], "Zr93": [4.03, 1.13, 7.64], "Zr101": [7.25, 11.29, 6.26], "Tl108": [3.34, 11.14, 4.76]}}, {"charge": "−3", "unpaired_electrons": 0, "carriers": "on or beside the defect", "lowest_of_the_charges_tried_at_fermi_levels": "above 2.63 eV", "formation_energy_in_r2scan_ev": 14.29, "correction_included_in_hse06_ev": 0.42, "bonds_of_the_added_Tl": "O at 2.40, O at 2.55, Zr at 3.10 Å", "unpaired_electrons_tried_in_either_method": [0, 2], "starts": {"HSE06": 1, "r²SCAN": 17}, "largest_force_ev_per_angstrom": 0.02, "relaxed_positions_of_atoms_that_moved_over_0.15_angstrom": {"O1": [3.16, 9.16, 3.2], "O9": [6.38, 7.14, 8.58], "O11": [7.08, 6.27, 3.48], "O12": [6.44, 1.24, 4.71], "O14": [0.51, 9.32, 3.85], "O15": [7.43, 9.69, 7.82], "O17": [2.41, 2.39, 8.79], "O18": [2.07, 0.6, 2.71], "O20": [8.17, 10.97, 4.28], "O22": [7.87, 10.73, 10.11], "O24": [4.45, 2.68, 0.49], "O26": [9.56, 6.84, 3.03], "O27": [10.16, 9.87, 10.57], "O28": [7.23, 2.31, 10.02], "O31": [8.6, 5.62, 1.0], "O33": [6.09, 9.19, 2.83], "O36": [6.19, 9.74, 5.21], "O39": [4.9, 0.79, 2.09], "O41": [4.23, 7.08, 6.53], "O48": [7.38, 1.84, 7.02], "O53": [8.68, -2.14, 1.84], "O54": [2.5, 1.57, 6.21], "O55": [9.15, 8.66, 5.02], "O56": [7.38, 0.55, 1.55], "O61": [8.66, 5.04, 9.29], "O64": [5.54, 4.95, 9.43], "O68": [6.63, 7.38, 5.97], "O69": [5.25, 11.11, 7.06], "Zr81": [6.45, -0.11, 3.2], "Zr82": [9.12, -0.38, 0.95], "Zr83": [0.42, 1.47, 6.58], "Zr85": [1.54, 9.93, 2.16], "Zr89": [5.45, 5.67, 7.33], "Zr90": [6.9, 5.96, -0.45], "Zr91": [7.3, 8.12, 4.29], "Zr93": [4.01, 1.15, 7.65], "Zr101": [7.23, 11.29, 6.28], "Zr105": [1.63, 9.25, 7.25], "Tl108": [3.6, 11.22, 4.74]}}]}